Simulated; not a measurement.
{"formula": "FeNi6Pd", "space_group": "P4/mmm", "property": "optical response and colour of a metal", "method": {"name": "r²SCAN", "program": "dft", "known_error": "In our tests on 21 metals, its reflectance near 633 nm missed the measured one by 4 percentage points in the median, but by 19 to 28 in copper, TiN and AuAl₂, and in an earlier test by 38 in VN."}, "notes": ["The spectrum is that of independent particles, without local fields or spin–orbit coupling. The free electrons' damping isn't calculated, but taken as 0.1 eV. The transitions between bands are smeared by 0.1 eV, and their lifetimes, which would smooth peaks and dips, are left out.", "A reflectance is a flat surface's at normal incidence, and the colour is that of its mirror reflection in daylight. They and ε are means over polarisations. The film is free-standing and has that mean ε, and the sunlight is AM1.5G. The sphere is far smaller than the wavelength, and a value for a range is a mean over photon energy.", "These are the figures of the magnetic order that is given, and can change much with that order. The plasma energy and colour can be far off if the moments are false.", "The lowest plasmon is taken as the first energy at which ε₁ rises through zero with an ε₂ under 2, or under 5 if that zero is sharp.", "The remaining notes are on the crystal's structure and ground state.", "r²SCAN puts the magnetic metals Cr, Fe and Co too low in energy beside many of their compounds, so one that has been made can seem unstable, most of all where that element is among its competing phases.", "r²SCAN can give a metal moments that are too large, or that the real one lacks, and can choose the wrong order."], "structure": {"cell": {"a": 3.566, "c": 7.092}, "sites": [["Fe", "1a", 0, 0, 0], ["Ni", "1c", 0.5, 0.5, 0], ["Ni", "1d", 0.5, 0.5, 0.5], ["Ni", "4i", 0, 0.5, 0.2398], ["Pd", "1b", 0, 0, 0.5]], "relaxed_in": "r²SCAN", "starting_structure": "a calculated one from the Alexandria database"}, "values": {"unscreened_plasma_energy_of_free_electrons_eV": 6.07, "least_unscreened_plasma_energy_over_polarisations_eV": 5.8, "polarisation_of_plasmon_and_onset": "none, as they are those of the mean ε", "lowest_plasmon_eV": null, "interband_onset_eV": null, "reflectance_percent": {"450 nm": 67, "550 nm": 70, "633 nm": 69, "650 nm": 68}, "permittivity_at_633_nm": {"ε1": -14, "ε2": 27}, "interband_ε2": {"0.5 eV": 72, "0.75 eV": 40, "1 eV": 42, "1.25 eV": 38, "1.5 eV": 30, "2 eV": 26, "3 eV": 11, "5 eV": 5.0}, "plasmonic_quality_−ε1/ε2_at_633_nm": 0.5, "colour_CIELAB": {"L*": 87, "a*": -2, "b*": 2, "C*": 3}, "sunlight_absorbed_by_an_opaque_piece_percent": 28, "daylight_through_a_10_nm_film_percent": 17, "width_of_hyperbolic_range_eV": 0.0, "absorption_of_a_small_sphere_in_water_um2_per_um3": {"400 to 700 nm": 13, "700 to 1350 nm": 3.6}, "mean_interband_ε2_from_800_to_2500_nm": 42}, "ground_state": {"method": "r²SCAN", "program": "dft", "energy_above_hull_meV_per_atom": 36, "magnetic_order": "ferromagnetic"}, "notes_on_the_results": {"notes": ["The free electrons' plasma energy is 6.07 eV (6.2 across c and 5.8 along c). The mean ε₁ first rises through zero at 9.71 eV, but with an ε₂ of 2.3 that is too damped to count as a plasmon. With such a loss a zero counts only if its width is under a fifth of its energy, and this one's width is more than that energy. The mean ε has no plasmon up to 24 eV.", "The mean ε₂ of the transitions between bands is already over 1 at 0.3 eV, the lowest energy that is looked at, so no onset is given.", "At 633 nm, depending on the polarisation, it reflects 67% across c and 72% along c, a contrast of 5 points.", "The absorption of a small sphere of it in water has no strong, clear peak between 0.5 and 5 eV, but rises to 101 μm² per μm³ by 5 eV. The sphere's plasmon needs ε₁ near −3.5 and a small ε₂."]}, "run_times": {"this_property": ["r²SCAN single point with independent-particle optics (8 atoms, 968 k-points, 484-point k-mesh for the optics, 147 bands, k·p interpolation between the k-points, spin-polarised): 3.6 min on 4 vCPUs (AMD EPYC)."]}}